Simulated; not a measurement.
{"formula": "Ta2Pd3Pt2", "space_group": "C2/m", "property": "electric field gradients and quadrupole couplings", "method": {"name": "r²SCAN", "program": "our DFT code", "known_error": "These runs use's own PAW data, which differ from the ground state's."}, "notes": ["The gradients are for atoms at rest. Vzz is the tensor's principal value of largest size. A coupling is the size of eQVzz/h, for the isotope's tabulated quadrupole moment Q (Stone, IAEA, INDC(NDS)-0833, 2021). A site's number counts its element's sites in the structure's order.", "Spin–orbit coupling is left out, which can move the gradients at and beside Ta and Pt. In our tests it moved some heavy elements' by next to nothing, and Bi's in Bi₂Se₃ by over half.", "We haven't compared a gradient at Pt with measurement, so the known error doesn't cover it."], "caution": "Some of these results are doubtful; see the notes after them.", "values": {"sites": {"Ta": {"Vzz_1e21_V_per_m2": -5.11, "asymmetry": 0.27, "isotope": "181Ta", "quadrupole_coupling_size_MHz": 391, "highest_NQR_line_MHz": 83.2}, "Pd1": {"Vzz_1e21_V_per_m2": -9.91, "asymmetry": 0.1, "isotope": "105Pd", "quadrupole_coupling_size_MHz": 158, "highest_NQR_line_MHz": 47.3}, "Pd2": {"Vzz_1e21_V_per_m2": 2.63, "asymmetry": 0.77, "isotope": "105Pd", "quadrupole_coupling_size_MHz": 41.9, "highest_NQR_line_MHz": 11.5}, "Pt": {"Vzz_1e21_V_per_m2": 9.29, "asymmetry": 0.79, "Vzz_axis": "along b"}}}, "structure": {"cell": {"a": 9.001, "b": 3.806, "c": 6.378, "beta": 96.78}, "sites": [["Ta", "4i", 0.419, 0, 0.2771], ["Pd", "2a", 0, 0, 0], ["Pd", "4i", 0.288, 0, 0.8626], ["Pt", "4i", 0.1368, 0, 0.4283]], "relaxed_in": "r²SCAN", "starting_structure": "a guess, made by putting other elements into another crystal's structure, and relaxing or resizing it with learned potentials"}, "ground_state": {"method": "r²SCAN", "program": "our DFT code", "energy_above_hull_meV_per_atom": 9, "magnetic_order": "none"}, "notes_on_the_results": {"notes": ["By Löwdin's projections in our DFT code, Pt's d orbitals hold 8.88 electrons, and dxy + dx²−y² − (dxz + dyz)/2 − dz² is +0.05, with z along the axis of Vzz. These counts move charge from anions to cations, so they compare only between sites with like neighbours, and to about 0.03 electron. A positive imbalance makes Vzz more positive, but uneven p orbitals, which aren't counted, often outweigh it.", "The gradient at Pd1, Pd2 and Pt is what is left of large parts that cancel. In our repeats of gradients over 0.3 × 10²¹ V/m² that passed our other checks, our DFT code's and VASP's sizes differed by over a quarter at 3 of 36 sites of Pd.", "At Ta, Pd1 and Pd2, a coarser mesh of k-points may change the gradient by up to a quarter, or by 0.04 × 10²¹ V/m² where it is small."]}, "run_times": {"this_property": ["Our DFT code, r²SCAN single point with electric field gradients (7 atoms, 3,750 k-points): 45 s on 16 vCPUs (Intel Xeon).", "Our DFT code, r²SCAN single point with electric field gradients on a coarser k-mesh as a check (7 atoms, 1,920 k-points): 1.9 min on 4 vCPUs (Intel Xeon).", "Our DFT code, r²SCAN single point (7 atoms, 810 k-points): 45 s on 4 vCPUs (AMD EPYC).", "Together these used 23 vCPU-minutes."]}}